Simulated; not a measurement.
{"formula": "Sr2RuO4", "space_group": "I4/mmm", "property": "vacancy", "of": {"defect": "Ru vacancy", "charge": 0}, "method": {"name": "r²SCAN supercell, relaxed in a fixed cell", "program": "dft", "known_error": "In 25 pure metals the vacancy's energy was 0.3 eV from the measured one on average and up to 1.1 eV off; no alloy or metallic compound was checked, and of magnetic compounds only two oxides, whose O vacancies were 0.3 and 0.9 eV too high."}, "notes": ["It is in a ferromagnetic supercell of 63 atoms that repeats every 10.4 Å.", "In the compound the chemical potential of Ru is at most its element's, and wherever it is lower, the vacancy costs less by as much.", "The remaining notes are on the crystal's structure and ground state.", "Without a U, r²SCAN can turn an insulating oxide or halide with moments into a metal.", "r²SCAN can give a metal moments that are too large, or that the real one lacks, and can choose the wrong order."], "caution": "The crystal's structure or ground state is in some doubt; see the notes after the results.", "values": {"formation_energy_with_its_atom_put_in_its_element_eV": 2.16, "the_same_with_no_atom_moved_eV": 5.33, "element_as": "hcp Ru (space group P6_3/mmc)", "change_of_net_moment_muB": 2.0}, "structure": {"cell": {"a": 3.89, "c": 12.691}, "sites": [["Sr", "4e", 0, 0, 0.3538], ["Ru", "2a", 0, 0, 0], ["O", "4c", 0, 0.5, 0], ["O", "4e", 0, 0, 0.1618]], "relaxed_in": "r²SCAN", "starting_structure": "a measured one from the Crystallography Open Database"}, "ground_state": {"method": "r²SCAN", "program": "dft", "energy_above_hull_meV_per_atom": 0, "magnetic_order": "ferromagnetic", "kind_of_order_is_decided_in_this_method": false}, "notes_on_the_results": {"notes": ["Relaxing moves the nearest atoms: 6 O by 0.06 to 0.32 Å outwards.", "A learned potential (PET-OMat) gave DFT its first guess, and found no other low minimum by pushing the atoms around this vacancy. From the undistorted crystal, DFT reached the same energy.", "The remaining notes are on the crystal's structure and ground state.", "The magnetic order is undecided, since the lowest states are too close to rank with confidence.", "The Ru ions lie on a symmetry axis and, by a rough count from the net moment, may have their d level partly filled, and no run started from a Jahn–Teller distortion that alternates from ion to ion. So r²SCAN could have missed a gap that needs such a distortion, or an order of the orbitals or charges.", "The ground state leaves out spin–orbit coupling, which is strong on Ru, and can change or remove the moments, and with them the order and any gap."]}, "run_times": {"this_property": ["The learned potential PET-OMat, relaxations of a supercell with a vacancy (62 atoms, 1 defect position): 87 s on 16 vCPUs (Intel Xeon).", "r²SCAN relaxation in a fixed cell, 3 runs (3×3×3 k-mesh, spin-polarised): from 2.8 min (63 atoms, 5 steps) to 4.4 min (62 atoms, 8 steps) on 16 vCPUs (AMD EPYC), summing to 11 min.", "r²SCAN single point, 3 runs (spin-polarised): from 13 s (7 atoms, 1,728 k-points) to 2.6 min (62 atoms, 192 k-points) on 16 vCPUs, summing to 4.2 min.", "r²SCAN single point (7 atoms, 243 k-points, spin-polarised): 6 s on 4 vCPUs (AMD EPYC).", "Together these used 4.4 vCPU-hours.", "Its runs, timed or not, include those on the perfect crystal, but not any shared ones behind its element's energy."]}}